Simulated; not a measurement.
{"fragment": "CH3", "formula": "CH3", "covered_by": "(MeCp)*, 5 in the cell, or 2.5 a nm²", "abbreviations": {"MeCp": "methylcyclopentadienyl, C6H7"}, "face": "Al₃Sc(111)", "about": "Part of a network of reactions for the thermal atomic layer deposition of Al3Sc on itself. The slab was cut from the crystal at rev-vdW-DF2's lattice (a = 4.094 Å), and is 7.3 Å thick, with its lowest 50% of atoms held and Al and Sc outermost. In rev-vdW-DF2 it had the lowest surface energy of 9 endings of 5 low-index faces that aren't polar, each in its smallest cell, at chemical potentials midway between those of the film's equilibria with its two neighbouring solids. In rev-vdW-DF2's tests of this slab with Cl, CO and an adatom, a finer k-mesh than the energies' moved an energy of adsorption by up to 0.03 eV (2.3%), a wider cell (where the site was the same) by 0.04 eV (2.8%), and more held layers by 0.11 eV (7.6%), where the percentages are of those energies' mean size.", "method": "Plane-wave PAW DFT in our DFT code. rev-vdW-DF2 made the structures and vibrations, from starts that learned potentials proposed, and r²SCAN+rVV10, optB88-vdW and RPBE are single points on those structures. optB88-vdW is close kin to rev-vdW-DF2, so their agreement shows little. RPBE has no dispersion, so it binds large fragments too weakly, to the slab and to each other. A star marks what is adsorbed. Energies are electronic, with no zero-point energy unless they say so. PET-MAD ran with D3 dispersion. The slab is Al84Sc28, with its lowest 56 atoms held, in a cell of 2.03 nm² by 25 Å, with a dipole correction. Its k-mesh is 2×2 shifted for structures and 2×2 shifted for energies, which are extrapolated from a Gaussian smearing of 0.2 eV. Each energy had a search for lower electronic states. rev-vdW-DF2's also tested for a magnet, and the other methods have spin only where it found one. In a bond or a structure the slab's atoms are marked (s) and the layer's (l), and z is from the slab's highest atom under the layer alone. Atoms count as bonded within 1.22 times the sum of their covalent radii plus 0.1 Å, and hollows of different stacking aren't told apart. Wavenumbers are with the slab held still, so by the reduced mass the stretch of a bond to one of its atoms is too low, by up to about half where that atom is much the lighter. The layer is held still too, so the stretch of a heavy atom's bond to one of its light atoms can be several times too low. The layer's copies are spectators, and whatever the equation names is added to them. Every structure has that same count, which stay whole on the slab but are arranged anew, and its energy is taken against the layer alone, as its own search arranged it, which needn't be the lowest way. What is added can squeeze the spectators into the rest of a small cell, which can cost more than on a wide face at this coverage. Only a metal atom that is added, bare or in a complex, may bond to spectators, and not if one of its ligands is their like. Any other bond to one counts as another species, and so as another step. Whether such a layer would form, or last at a process's temperature, isn't tested here.", "the_layer_alone_in_rev-vdW-DF2": {"copies_by_their_bonds": {"C to 1 Sc (×5)": 5}, "it_rebuilds_the_face": "It moves atoms of the slab by up to about 1.3 Å."}, "known_errors": ["Against 9 binding energies of H, O and small molecules on Ru, Rh and Ir, derived from measurements, the mean absolute error was 0.33 eV (29% of the mean size) in rev-vdW-DF2, 0.49 (43%) in r²SCAN+rVV10, 0.33 (29%) in optB88-vdW and 0.29 (25%) in RPBE. In rev-vdW-DF2, all of them were too strong. RPBE's error is mostly that of NH₃ and two alkanes, which it binds too weakly or not at all. In rev-vdW-DF2, 7 differences between them of over 0.2 eV (0.61 on average) were 25% off, and 100% had the right sign. So rev-vdW-DF2 missed our pass mark (0.2 eV and 25%, with differences under 50% off and 85% right in sign). Trends between faces are barely tested. No measured case had a halogen, a precursor or a large ligand, or was on Mo or a compound.", "That check is of clean faces. Among spectators only two values were checked, water's binding among O on Ru and CO's barrier to burning among O on Rh (with 0.44 of a layer, against the measured 0.5), and the mean absolute error was 0.18 eV (20% of the mean size) in rev-vdW-DF2, 0.33 (37%) in r²SCAN+rVV10, 0.18 (21%) in optB88-vdW and 0.27 (30%) in RPBE. These are too few for a pass.", "A lower arrangement may exist. A fragment that is no step's reactant has seldom had such a start.", "Of 161 random states and tops on covered faces, a search twice as long from another seed found one lower by over 0.1 eV for 29 (18%), by 1.12 eV at most, and only a higher one for 25. It found one for 1 of the 2 that had none.", "In 14 random cases with no spin in the narrower cells, VASP's r²SCAN+rVV10 gave the saddles' heights over their two ends within 0.008 eV of this program's on average (1.0% of their mean size), and 0.04 eV at worst."], "search": "The learned potential PET-MAD relaxed 126 starts, and then 64 changes to the lowest. Some were set aside, as it bonded to a spectator (18 starts); a spectator broke up (2 starts). Another learned potential relaxed the lowest again. DFT relaxed 4 of the proposed structures.", "reaction": "CH3(g) → CH3*", "its_energy_eV": {"covered": {"rev-vdW-DF2": -1.91, "r²SCAN+rVV10": -1.81, "optB88-vdW": -1.92, "RPBE": -1.2, "range": "0.72 eV, 42% of their mean size (0.11 eV without RPBE)", "signs": "agree"}, "clean": {"rev-vdW-DF2": -2.17, "r²SCAN+rVV10": -2.07, "optB88-vdW": -2.15, "RPBE": -1.66}}, "rise_from_the_clean_face_eV": {"rev-vdW-DF2": 0.27, "r²SCAN+rVV10": 0.25, "optB88-vdW": 0.23, "RPBE": 0.45, "range": "0.22 eV, 73% of their mean size (0.04 eV without RPBE)", "signs": "agree"}, "in_rev-vdW-DF2": {"bonded": "C to 1 Al and 1 Sc; H to 1 Sc", "bonded_on_the_clean_face": "C to 1 Al and 1 Sc; H to 1 Sc", "bonds_to_the_slab_Å": {"C1–Al(s)": [2.11], "C1–Sc(s)": [2.63], "H2–Sc(s)": [2.23]}, "own_bonds_Å": {"C1–H2": 1.12, "C1–H3": 1.1, "C1–H4": 1.1}, "bader_charge_e": -0.76, "bader_charges_e": {"C1": -0.69, "H2": -0.07, "H3": 0.0, "H4": -0.01}, "work_function_eV": {"the_layer_alone": 3.78, "with_it": 3.77}, "wavenumbers_cm-1": "158 220 272 384 615 673 1223 1324 1426 2783 2934 2980", "to_the_nearest_spectators_Å": ["H4–H(l) 2.23", "H4–H(l) 2.29", "H3–H(l) 2.39"], "structure_Å": "C1 0.00 0.00 0.67; H2 0.15 1.10 0.83; H3 -0.90 -0.23 1.26; H4 0.86 -0.47 1.18; Sc(s) 0.22 1.71 -1.31; Al(s) -0.32 -1.08 -1.11; H(l) -0.09 -2.37 1.87; H(l) 3.07 0.14 1.15; H(l) -3.16 -0.87 1.76"}, "notes": ["Some of the clean face's values are from a cell of another width."], "notes_on_the_results": {"doubts": ["CH3*, with the layer, moves an atom of the slab by about 1.38 Å, so it doesn't simply lie on the face as that was cut."]}, "run_times": ["a search for a fragment's layers with the learned potential PET-MAD (229 atoms): 9,139 s on 16 vCPUs (AMD EPYC).", "anneals by molecular dynamics, and relaxations with a learned potential, and not DFT (177 atoms): 82 s on one shared H100.", "relaxations with a learned potential, and not DFT, 2 runs (177 to 181 atoms): 2 to 3 s each on one shared H100.", "rev-vdW-DF2 relaxation of a slab in our DFT code, 8 runs (177 to 181 atoms): 324 to 696 s each on 16 vCPUs (AMD EPYC, Intel Xeon).", "rev-vdW-DF2 single point on a slab in our DFT code, with a search for lower electronic states, 4 runs (177 to 181 atoms): 137 to 500 s each on 16 vCPUs (AMD EPYC, Intel Xeon).", "a search for a fragment's poses with the learned potential PET-MAD (116 atoms): 140 s on 16 vCPUs (AMD EPYC).", "a search for a fragment's poses among spectators with the learned potential PET-MAD (181 atoms): 2,101 s on 16 vCPUs (AMD EPYC).", "r²SCAN+rVV10 single point on a slab in our DFT code, with a search for lower electronic states, 2 runs (177 to 181 atoms): 200 to 215 s each on 16 vCPUs (Intel Xeon).", "optB88-vdW single point on a slab in our DFT code, with a search for lower electronic states, 2 runs (177 to 181 atoms): 42 to 154 s each on 16 vCPUs (AMD EPYC, Intel Xeon).", "RPBE single point on a slab in our DFT code, with a search for lower electronic states, 2 runs (177 to 181 atoms): 36 to 94 s each on 16 vCPUs (AMD EPYC, Intel Xeon).", "rev-vdW-DF2 force constants of an adsorbate by finite differences in our DFT code (181 atoms): 1,748 s on 16 vCPUs (Intel Xeon)."]}